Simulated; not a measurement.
{"formula": "NiRh2Zn4", "space_group": "I4/mmm", "property": "optical response and colour of a metal", "method": {"name": "r²SCAN", "program": "dft", "known_error": "In our tests on 21 metals, its reflectance near 633 nm missed the measured one by 4 percentage points in the median, but by 19 to 28 in copper, TiN and AuAl₂, and in an earlier test by 38 in VN."}, "notes": ["The spectrum is that of independent particles, without local fields or spin–orbit coupling. The free electrons' damping isn't calculated, but taken as 0.1 eV. The transitions between bands are smeared by 0.1 eV, and their lifetimes, which would smooth peaks and dips, are left out.", "A reflectance is a flat surface's at normal incidence, and the colour is that of its mirror reflection in daylight. They and ε are means over polarisations. The film is free-standing and has that mean ε, and the sunlight is AM1.5G. The sphere is far smaller than the wavelength, and a value for a range is a mean over photon energy.", "The lowest plasmon is taken as the first energy at which ε₁ rises through zero with an ε₂ under 2, or under 5 if that zero is sharp. The strongest peak of energy loss can lie far higher. Over 8 eV ε₁ often grazes zero, so the plasmon can be many eV wide, and another zero could have counted. Its energy hasn't been tested against measurement."], "values": {"unscreened_plasma_energy_of_free_electrons_eV": 4.14, "least_unscreened_plasma_energy_over_polarisations_eV": 3.54, "polarisation_of_plasmon_and_onset": "across c", "lowest_plasmon_eV": 13.44, "interband_onset_eV": null, "reflectance_percent": {"450 nm": 54, "550 nm": 61, "633 nm": 62, "650 nm": 63}, "permittivity_at_633_nm": {"ε1": -7.8, "ε2": 21}, "interband_ε2": {"0.5 eV": 38, "0.75 eV": 24, "1 eV": 38, "1.25 eV": 34, "1.5 eV": 32, "2 eV": 19, "3 eV": 7.9, "5 eV": 8.2}, "plasmonic_quality_−ε1/ε2_at_633_nm": 0.38, "colour_CIELAB": {"L*": 82, "a*": -2, "b*": 6, "C*": 6}, "sunlight_absorbed_by_an_opaque_piece_percent": 40, "daylight_through_a_10_nm_film_percent": 26, "width_of_hyperbolic_range_eV": 0.0, "absorption_of_a_small_sphere_in_water_um2_per_um3": {"400 to 700 nm": 22, "700 to 1350 nm": 4.1}, "mean_interband_ε2_from_800_to_2500_nm": 32}, "structure": {"cell": {"a": 5.739, "c": 6.009}, "sites": [["Ni", "2a", 0, 0, 0], ["Rh", "4c", 0, 0.5, 0], ["Zn", "8f", 0.25, 0.25, 0.25]], "relaxed_in": "r²SCAN", "starting_structure": "a calculated one from the Alexandria database"}, "ground_state": {"method": "r²SCAN", "program": "dft", "energy_above_hull_meV_per_atom": 30, "magnetic_order": "none"}, "notes_on_the_results": {"notes": ["The free electrons' plasma energy is 4.14 eV (4.4 across c and 3.5 along c). The plasmon is given for light polarised across c, where the crystal conducts best. That polarisation's ε₁ first rises through zero at 0.73 eV, but with an ε₂ of 30 that is too damped to count as a plasmon. The lowest zero that is sharp, or has little loss, is the plasmon at 13.44 eV.", "Up to 8 eV, the mean ε₂ of the transitions between bands has local peaks of 41 at 0.5 eV, 39 at 1.1 eV and 8.5 at 4.9 eV. For light polarised across c, the ε₂ of the transitions between bands is already over 1 at 0.3 eV, the lowest energy that is looked at, so no onset is given. A clear window, in which it stays under 1 just above the plasmon, is looked for only where the plasmon lies under 5 eV.", "At 633 nm, depending on the polarisation, it reflects 65% across c and 57% along c, a contrast of 8 points.", "Between 0.5 and 5 eV, a small sphere of it in water absorbs with its most prominent peak at 3.36 eV, where its cross-section for each volume is 47 μm² per μm³ and ε is −1.3 + 5.9i for the polarisation that absorbs most. The sphere's plasmon needs ε₁ near −3.5 and a small ε₂.", "From 3.87 eV to 4.55 eV, ε₁ is negative for one polarisation and positive for another, and that is the widest of several such stretches. But to count as hyperbolic it has to be larger in size than ε₂ in both, and no such range is 0.05 eV wide. Within that stretch it comes nearest at 4.36 eV, where ε is 3.1 + 7.7i across c and −0.69 + 8.0i along c."]}, "run_times": {"this_property": ["r²SCAN single point with independent-particle optics (7 atoms, 9×9×9 k-mesh, 98 bands, k·p interpolation between the k-points): 68 s on 4 vCPUs (AMD EPYC)."]}}